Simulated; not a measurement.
{"formula": "Sb2Te2Se", "space_group": "Pnma", "property": "orbital make-up of the electronic states", "method": {"name": "r²SCAN+rVV10, with Löwdin's projections of the states", "program": "our DFT code", "known_error": "In our tests on 61 crystals, our DFT code and VASP agreed within 0.05 eV on a centre and 1 point on a share nine times in ten, but another choice of orbitals often changes a share by 10 to 60% of itself, and typically moves a centre by 0.1 eV, or by 0.3 for an early metal's d and 0.7 for a metal's p."}, "notes": ["Our DFT code projects the states on free atoms' orbitals, made orthogonal by Löwdin's method, and our own script averages over energy, so counts and shares are approximate.", "A shell's centre is the mean energy of the middle 80% of its filled states, over all its element's atoms, and its marks are the means around their 10% and 90% points. Its count includes its share of the bonds, so a formally empty shell has one too.", "Energies are from the valence-band top, and states are counted down to −17 eV. A shell may have gaps between its marks, so its centre is a mean and needn't be a level. Weight in a distant band can pull a mark far out, and the centre too.", "The shares of the highest filled and the lowest empty state are means over any states that are degenerate with them. Those within 0.3 eV can differ, since a flatter band nearby can outweigh that state.", "The rest of the states lies in shells that aren't named, such as most elements' outer s, or in no orbital, as between the atoms.", "These states are calculated without spin–orbit coupling, which would split Sb 5p, Se 4p and Te 5p.", "The remaining notes are on the crystal's structure and ground state.", "Without spin–orbit coupling, a narrow gap in r²SCAN+rVV10 of a compound of Sb, Te, Hg or Tl can be too wide as well as too narrow."], "caution": "The crystal's structure or ground state is in some doubt; see the notes after the results.", "values": {"filled_shells": {"Sb 5s": {"electrons_per_atom": 1.9, "centre_eV": -8.93, "lower_mark_eV": -12.8, "upper_mark_eV": -2.6}, "Sb 5p": {"electrons_per_atom": 2.7, "centre_eV": null, "lower_mark_eV": null, "upper_mark_eV": -1.5}, "Te 5s": {"electrons_per_atom": 1.9, "centre_eV": -10.96, "lower_mark_eV": -12.1, "upper_mark_eV": -6.7}, "Te 5p": {"electrons_per_atom": 4.3, "centre_eV": -2.38, "lower_mark_eV": -5.8, "upper_mark_eV": -0.6}, "Se 4p": {"electrons_per_atom": 4.5, "centre_eV": -2.72, "lower_mark_eV": -6.2, "upper_mark_eV": -1.0}}, "shares_within_0.3_eV_of_the_valence_band_top_percent": {"Te 5p": 56, "Sb 5p": 16, "Se 4p": 13, "Sb 5s": 12, "Te 5s": 1, "the rest": 2}, "shares_within_0.3_eV_of_the_conduction_band_bottom_percent": {"Sb 5p": 58, "Te 5p": 24, "Te 5s": 6, "Sb 5s": 4, "Se 4p": 4, "the rest": 3}, "shares_of_the_highest_filled_state_percent": {"Te 5p": 39, "Sb 5p": 28, "Se 4p": 17, "Sb 5s": 12, "Te 5s": 1, "the rest": 2}, "shares_of_the_lowest_empty_state_percent": {"Sb 5p": 44, "Te 5p": 37, "Sb 5s": 7, "Te 5s": 6, "Se 4p": 2, "the rest": 3}}, "structure": {"cell": {"a": 9.836, "b": 6.062, "c": 11.473}, "sites": [["Sb", "4c", 0.087, 0.25, 0.2377], ["Sb", "4c", 0.1648, 0.25, 0.5894], ["Te", "4c", 0.3799, 0.25, 0.0819], ["Te", "4c", 0.4332, 0.25, 0.6841], ["Se", "4c", 0.2833, 0.25, 0.3881]], "relaxed_in": "r²SCAN+rVV10", "starting_structure": "a calculated one from the Alexandria database"}, "ground_state": {"method": "r²SCAN+rVV10", "program": "our DFT code", "energy_above_hull_meV_per_atom": 93, "magnetic_order": "none"}, "notes_on_the_results": {"notes": ["Part of Sb 5p lies far down, among the s bands, which pull its lower mark down to −9.7 eV, and can pull its centre too, which comes out at −3.83 eV, so neither is given as a value.", "The remaining notes are on the crystal's structure and ground state.", "The crystal lies 93 meV per atom above another structure of this formula, a measured one (COD 9007591) in space group R-3m, whose strongest bonds, judged by their lengths, form layers.", "The ground state's band edges weren't searched for again with spin–orbit coupling, so its gap with that may be too wide."]}, "run_times": {"this_property": ["Our DFT code, r²SCAN+rVV10 single point with density of states (20 atoms, 45 k-points, 270-point k-mesh for the density of states): 1.7 min on 16 vCPUs (Intel Xeon)."]}}